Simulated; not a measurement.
{"formula": "Mg2PoSe", "space_group": "I-42d", "property": "relaxed structure and formation energy", "method": {"name": "r²SCAN+rVV10", "program": "our DFT code", "known_error": "On compounds with a large volume per atom in our tests, it missed measured formation enthalpies by 0.06 eV per atom and volumes by 1.7% on average."}, "notes": ["A learned potential took the relaxation's first steps, and DFT finished it. No distortion of lower symmetry was looked for, except any that an order of spins or orbitals brings, so the crystal may be unstable against one.", "The values with spin–orbit coupling rest on a further run, with no atom moved. All the others leave it out. In our tests on six compounds, our DFT code and VASP differed by 0.01 eV per atom on average in the coupling's effect on the formation energy.", "The hull is built from a list of measured and predicted phases of these elements, in the same method. Most of those were relaxed by a learned potential and then loosely by DFT, which in a few left the potential's cell as it was.", "Without spin–orbit coupling, which lowers free atoms of Tl, Pb, Bi and Po, the cohesive energy is too high.", "The density takes Po's mass number as 209.", "Nearly all the compounds of Po from which the hull is built are copies of like elements' compounds, so a missing competing phase is likelier than usual.", "Polonium has no stable isotope, so this crystal is radioactive.", "Without spin–orbit coupling, the gap in r²SCAN+rVV10 of a compound of Pb, Bi or Po can be far wider than the real one, as it is in PbTe and Bi₂Te₃.", "With spin–orbit coupling a gap in r²SCAN+rVV10 is usually too narrow, so it needn't be nearer the real one than the gap without."], "structure": {"cell": {"a": 6.287, "c": 12.45}, "sites": [["Mg", "8d", 0.2869, 0.25, 0.125], ["Po", "4a", 0, 0, 0], ["Se", "4b", 0, 0, 0.5]], "relaxed_in": "r²SCAN+rVV10", "before_relaxation": {"source": "a guess, made by putting other elements into another crystal's structure, with its cell estimated from like compounds, by learned potentials and a fit to DFT's volumes", "space_group": "I-42d", "cell": {"a": 6.287, "c": 12.493}, "sites": [["Mg", "8d", 0.2858, 0.25, 0.125], ["Po", "4a", 0, 0, 0], ["Se", "4b", 0, 0, 0.5]]}}, "values": {"formation_energy_eV_per_atom": -1.073, "energy_above_hull_meV_per_atom": 30, "cohesive_energy_eV_per_atom": 3.27, "band_gap_eV": 2.14, "gap_is_direct": true, "least_direct_gap_eV": 2.14, "density_g_per_cm3": 4.54, "volume_Å3_per_atom": 30.75, "magnetic_order": "none", "formation_energy_with_spin_orbit_eV_per_atom": -1.016, "band_gap_with_spin_orbit_eV": 1.69, "least_direct_gap_with_spin_orbit_eV": 1.69, "dimensions_of_bonding": 3, "is_polar": false, "nearest_neighbours_Å": {"Mg–Se": 2.59, "Mg–Po": 2.85}, "neighbours": {"Mg": "2 Se at 2.59 Å (118° apart) and 2 Po at 2.85 Å", "Po": "4 Mg at 2.85 Å [tetrahedron, angles 107 to 114°]", "Se": "4 Mg at 2.59 Å [SeMg₄ tetrahedron]"}, "lowest_mixture_of_other_formulas": [{"formula": "MgPo", "space_group": "P6_3mc", "share_of_atoms": 0.5, "formation_energy_eV_per_atom": -0.733, "structure_is_by_analogy": true}, {"formula": "MgSe", "space_group": "Fm-3m", "share_of_atoms": 0.5, "formation_energy_eV_per_atom": -1.473, "structure_is_from": "the Materials Project"}], "energy_above_that_mixture_meV_per_atom": 30}, "notes_on_the_results": {"notes": ["The formation energy is relative to hcp Mg, simple cubic Po and trigonal Se.", "Another structure of this formula, one built by analogy with a form of Mg₂TeSe, in space group R3m, lies 28 meV per atom above the crystal.", "The relaxed crystal is itself among the listed phases, one built by analogy with a form of Mg₂TeSe.", "No moments survive from a start with parallel spins.", "The band gap is direct, at Γ."]}, "run_times": {"relaxation_and_ground_state": ["The learned potential PET-MAD, first guess at the structure, which DFT may not use (8 atoms): 15 s on 4 vCPUs (Intel Xeon).", "Our DFT code, r²SCAN+rVV10 single point, 3 runs (8 atoms): from 33 s (32 k-points) to 85 s (36 k-points, spin-polarised) on 4 vCPUs (Intel Xeon), summing to 2.8 min.", "Our DFT code, r²SCAN+rVV10 relaxation (8 atoms, 36 k-points, 6 steps): 2.0 min on 4 vCPUs (Intel Xeon).", "Our DFT code, r²SCAN+rVV10 single point with band energies, 2 runs (8 atoms, 36 k-points): 33 s (bands at 3 k-points) and 56 s (bands at 39 k-points) on 4 vCPUs (Intel Xeon).", "Our DFT code, r²SCAN+rVV10+SOC single point with band energies (8 atoms, 32 k-points, bands at 7 k-points): 85 s on 4 vCPUs (Intel Xeon).", "Our DFT code, r²SCAN+rVV10+SOC single point with band energies (8 atoms, 32 k-points, with a search for the band edges over many further k-points): 72 s on 16 vCPUs (Intel Xeon).", "Together these used 51 vCPU-minutes."]}}